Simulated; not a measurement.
{"material": "Pm-3m TiIr₃(111) on P6₃/mmc Pm(0001)", "family": "joints between two conductors", "design": {"substrate": "Pm", "film": "TiIr3", "fit": 1}, "method": "One abrupt interface between two stoichiometric slabs in vacuum, at 0 K, with the film strained to the substrate. Indices are on the axes of each space group's standard setting. Each crystal was relaxed beforehand in r²SCAN+rVV10 in VASP. The learned potential PET-MAD ranked its faces and endings, and with D3 chose the arrangement, and but for magnetic metals and some other magnets set the film's thinning and inner displacements and each slab's far face, which DFT holds as they are. r²SCAN+rVV10 in our DFT code (PAW, 480 eV, dipole correction) relaxed up to 6 Å on each side of the interface, and the same atoms of each slab alone, for up to three pairs of endings. The values are those of the pair with the highest work of separation less the cost of its two cuts, which is the potential's less what the bare slabs gain in DFT.", "check_against_measurements": {"summary": "The works were compared with published values for 30 pairs. The 6 pairs of solid elements, whose values rest on estimated surface energies, were 0.27 J/m² off (root mean square), but the 24 of a metal on a carbide, nitride or boride, mostly measured as liquid drops and then raised by 28% (the median by which the solid metals' calculated surface energies exceed their liquids' measured surface tensions), were 1.3 J/m² too high on average, and their differences hardly beat predicting none (1.15 against 1.26 J/m²). The work functions of 41 faces, nearly all of elements, were 0.31 eV off, and 0.11 eV too low on average. Works between other compounds, and the distance, are unchecked. About a fifth of the library was added after this comparison: most of its magnets, ordered alloys and semimetals, every crystal of over 24 atoms, and those with Pr, Nd or a noble gas.", "properties": {"work of separation": {"bar": "missed, with an error in a change of 1.18 J/m², against a bar of 0.45 and 1.44 for predicting no change", "least_change_taken_as_resolved": "1.45 J/m²"}, "contact potential": {"bar": "missed, with an error in a change of 0.41 eV, against a bar of 0.30 and 0.82 for predicting no change", "least_change_taken_as_resolved": "0.45 eV"}}}, "warnings": ["The 4f electrons of Pm are held in the core, as for a trivalent atom, by pslibrary's PAW files with an added f projector that was set by agreement with VASP.", "Nothing tests how far the two crystals would react in time, or whether this interface could be grown. Other faces, endings or oxygen contents can give very different values."], "caution": "Some of these results are doubtful; see the notes after them.", "substrate": {"formula": "Pm", "space_group": "P6_3/mmc", "lattice_lengths_A": [3.66, 3.66, 11.747], "face": "(0001)", "cells_in_the_ending": 1, "outer_planes_before_relaxing": "Pm, Pm at 2.9 Å", "bare_work_function_eV": 3.36}, "film": {"formula": "TiIr3", "space_group": "Pm-3m", "lattice_lengths_A": [3.841, 3.841, 3.841], "face": "(111)", "cells_in_the_ending": 1, "outer_planes_before_relaxing": "TiIr₃, TiIr₃ at 2.2 Å", "on_the_relaxed_bare_face": "each element's outermost atom lies at a depth of 0.0 Å for Ir and 0.0 Å for Ti", "note": "The lattice lengths are the unstrained crystal's, and the bare levels the strained film's.", "bare_work_function_eV": 4.99}, "fit": "3 cells of TiIr₃(111) on 7 of Pm(0001), with [11-2] along [5-4-10], in 81.2 Å² and 100 atoms; the film is strained by +2.9% and +2.9% in the plane and −1.1% along its normal", "values": {"work_of_separation_J_per_m2": 3.88, "shortest_distance_across_A": 2.68, "contact_potential_eV": 1.63}, "standard_errors": {}, "definitions": {"work_of_separation_J_per_m2": "The energy to part the interface into two relaxed slabs, with the film still strained.", "shortest_distance_across_A": "The shortest distance between an atom of the substrate and one of the film.", "contact_potential_eV": "The film's work function less the substrate's, on the bare faces that join."}, "search": ["the learned potential PET-MAD, with D3's dispersion, relaxed 32 placings, and has a work of separation of 3.91 J/m² for this one", "Pm ends, before relaxing and in one cell of its face, in Pm, Pm at 2.9 Å", "TiIr₃ ends, before relaxing and in one cell of its face, in TiIr₃, TiIr₃ at 2.2 Å", "the potential has no spin, and was given La in place of Pm"], "other_endings": [], "bonding": "shortest distance across 2.68 Å (Ir–Pm, the film's atom first); contacts within 1.17 times their covalent radii and 0.7 Å of both atoms' shortest: Ir–Pm 16.0 per nm² at 2.68–3.42 Å, Ti–Pm 4.9 per nm² at 2.86–3.43 Å", "structure": {"cell_A": [[-1.83, 9.51, 0.0], [-7.321, -6.34, 0.0], [0.0, 0.0, 35.84]], "symbols": "Pm Pm Pm Pm Pm Pm Pm Pm Pm Pm Pm Pm Pm Pm Pm Pm Pm Pm Pm Pm Pm Pm Pm Pm Pm Pm Pm Pm Ti Ir Ir Ir Ti Ir Ir Ir Ti Ir Ir Ir Ti Ir Ir Ir Ti Ir Ir Ir Ti Ir Ir Ir Ti Ir Ir Ir Ti Ir Ir Ir Ti Ir Ir Ir Ti Ir Ir Ir Ti Ir Ir Ir Ti Ir Ir Ir Ti Ir Ir Ir Ti Ir Ir Ir Ti Ir Ir Ir Ti Ir Ir Ir Ti Ir Ir Ir Ti Ir Ir Ir", "substrate_atoms": 28, "positions_from_the_learned_potential_A": [[-5.48, -1.06, 6.82], [-5.47, -3.18, 9.68], [-5.24, -1.35, 12.63], [-7.0, -1.58, 15.7], [-7.31, 2.11, 6.82], [-7.3, -0.01, 9.68], [-7.08, 1.8, 12.61], [-1.93, 7.96, 15.73], [-3.65, 2.11, 6.82], [-3.64, -0.01, 9.68], [-3.4, 1.85, 12.57], [-5.28, 1.89, 15.71], [-5.48, 5.28, 6.82], [-5.47, 3.16, 9.68], [-5.12, 5.08, 12.88], [-7.27, 4.66, 15.61], [-7.31, -4.23, 6.82], [-9.13, 3.16, 9.68], [-7.0, -4.53, 12.59], [-1.64, 1.71, 15.73], [-1.82, 5.28, 6.82], [-1.81, 3.16, 9.68], [-1.6, 5.01, 12.56], [-3.35, 4.85, 15.63], [-1.82, -1.06, 6.82], [-3.64, 6.33, 9.68], [-1.5, -1.17, 12.79], [-3.63, -1.28, 15.64], [-4.66, 2.8, 28.93], [-8.35, -0.39, 29.02], [-3.71, 5.43, 29.02], [-1.92, 3.36, 29.02], [-2.23, 4.92, 26.95], [-5.88, 1.74, 26.89], [-3.13, 2.27, 26.89], [-4.97, 4.39, 26.89], [-5.27, 5.97, 24.69], [-3.44, 3.86, 24.69], [-6.19, 3.33, 24.69], [-2.53, 6.5, 24.69], [-4.67, 2.81, 22.58], [-8.32, -0.37, 22.48], [-3.74, 5.44, 22.49], [-1.91, 3.34, 22.5], [-2.23, 4.93, 20.29], [-5.86, 1.75, 20.31], [-3.19, 2.28, 20.37], [-4.96, 4.38, 20.3], [-5.28, 5.96, 18.3], [-3.44, 3.8, 18.09], [-6.19, 3.33, 18.06], [-2.51, 6.47, 18.08], [-6.49, -2.48, 28.93], [-2.86, 0.66, 29.02], [-5.54, 0.15, 29.02], [-3.75, -1.92, 29.02], [-4.06, -0.37, 26.95], [-7.71, -3.54, 26.89], [-4.97, -3.01, 26.89], [-6.8, -0.9, 26.89], [-7.1, 0.69, 24.69], [-5.27, -1.43, 24.69], [-8.02, -1.95, 24.69], [-4.36, 1.22, 24.69], [-6.48, -2.48, 22.58], [-2.83, 0.68, 22.5], [-5.57, 0.16, 22.48], [-3.75, -1.95, 22.48], [-4.05, -0.39, 20.28], [-7.66, -3.51, 20.37], [-4.98, -3.01, 20.29], [-6.79, -0.91, 20.31], [-7.11, 0.68, 18.34], [-5.27, -1.42, 18.04], [-8.09, -1.98, 18.09], [-4.29, 1.16, 18.09], [-2.83, 8.08, 28.93], [-6.52, 4.89, 29.02], [-7.37, -5.14, 29.02], [-7.41, 2.3, 29.02], [-7.72, 3.86, 26.95], [-4.05, 7.03, 26.89], [-8.63, 1.22, 26.89], [-1.3, 0.16, 26.89], [-1.61, 1.74, 24.69], [-8.93, 2.8, 24.69], [-2.53, -0.9, 24.69], [-6.19, -4.07, 24.69], [-2.83, 8.07, 22.58], [-6.49, 4.91, 22.49], [-7.4, -5.13, 22.5], [-7.4, 2.28, 22.48], [-7.7, 3.86, 20.27], [-4.04, 7.04, 20.3], [-8.64, 1.23, 20.31], [-1.29, 0.1, 20.37], [-1.61, 1.73, 18.49], [-8.9, 2.86, 18.09], [-2.47, -0.89, 18.06], [-6.23, -4.03, 18.06]], "relaxed_positions_A": [[-5.48, -1.06, 6.82], [-5.47, -3.18, 9.68], [-5.51, -0.98, 12.56], [-7.2, -2.05, 15.67], [-7.31, 2.11, 6.82], [-7.3, -0.01, 9.68], [-7.33, 2.19, 12.57], [-2.0, 7.52, 15.67], [-3.65, 2.11, 6.82], [-3.64, -0.01, 9.68], [-3.65, 2.17, 12.58], [-5.44, 1.35, 15.68], [-5.48, 5.28, 6.82], [-5.47, 3.16, 9.68], [-5.48, 5.39, 12.7], [-7.4, 4.22, 15.6], [-7.31, -4.23, 6.82], [-9.13, 3.16, 9.68], [-7.35, -4.16, 12.59], [-1.86, 1.2, 15.51], [-1.82, 5.28, 6.82], [-1.81, 3.16, 9.68], [-1.85, 5.36, 12.54], [-3.54, 4.4, 15.56], [-1.82, -1.06, 6.82], [-3.64, 6.33, 9.68], [-1.81, -0.92, 12.61], [-3.75, -1.82, 15.58], [-4.8, 2.38, 28.86], [-8.49, -0.81, 28.94], [-3.85, 5.01, 28.95], [-2.06, 2.94, 28.95], [-2.37, 4.5, 26.88], [-6.02, 1.33, 26.82], [-3.28, 1.86, 26.82], [-5.11, 3.97, 26.82], [-5.41, 5.55, 24.62], [-3.58, 3.44, 24.61], [-6.33, 2.91, 24.61], [-2.67, 6.08, 24.62], [-4.81, 2.39, 22.48], [-8.46, -0.79, 22.42], [-3.88, 5.03, 22.42], [-2.05, 2.92, 22.43], [-2.38, 4.52, 20.25], [-6.02, 1.31, 20.22], [-3.3, 1.86, 20.29], [-5.11, 3.98, 20.21], [-5.4, 5.54, 18.19], [-3.57, 3.36, 18.05], [-6.32, 2.91, 17.99], [-2.67, 6.04, 18.01], [-6.63, -2.9, 28.86], [-3.0, 0.25, 28.94], [-5.68, -0.27, 28.95], [-3.89, -2.34, 28.95], [-4.2, -0.78, 26.88], [-7.85, -3.96, 26.82], [-5.11, -3.43, 26.82], [-6.94, -1.31, 26.82], [-7.24, 0.27, 24.62], [-5.41, -1.84, 24.61], [-8.16, -2.37, 24.61], [-4.5, 0.8, 24.62], [-6.62, -2.89, 22.48], [-2.98, 0.26, 22.43], [-5.71, -0.25, 22.42], [-3.88, -2.37, 22.41], [-4.19, -0.82, 20.24], [-7.82, -3.94, 20.3], [-5.1, -3.42, 20.21], [-6.94, -1.31, 20.24], [-7.24, 0.25, 18.24], [-5.41, -1.82, 17.98], [-8.26, -2.42, 18.1], [-4.39, 0.72, 18.09], [-2.97, 7.67, 28.86], [-6.66, 4.47, 28.94], [-7.51, -5.55, 28.95], [-7.56, 1.89, 28.95], [-7.86, 3.44, 26.88], [-4.19, 6.61, 26.82], [-8.77, 0.8, 26.82], [-1.45, -0.26, 26.82], [-1.75, 1.33, 24.62], [-9.07, 2.39, 24.61], [-2.67, -1.31, 24.61], [-6.33, -4.48, 24.62], [-2.97, 7.65, 22.48], [-6.64, 4.49, 22.41], [-7.54, -5.55, 22.43], [-7.54, 1.86, 22.42], [-7.83, 3.45, 20.22], [-4.19, 6.62, 20.21], [-8.76, 0.81, 20.23], [-1.43, -0.29, 20.29], [-1.73, 1.32, 18.37], [-9.04, 2.48, 18.06], [-2.57, -1.27, 18.0], [-6.39, -4.41, 18.03]], "largest_force_eV_per_A": 0.071}, "notes_on_the_results": {"warnings": ["The joined cell has rearranged, moving an atom of Pm in Pm by 2.4 Å, and another search could end elsewhere."]}, "run_times": ["structure search with the learned potential PET-MAD and D3 (100 atoms): 163 s on 16 vCPUs (Intel Xeon).", "r²SCAN+rVV10 relaxation of a slab in our DFT code, 2 runs (72 to 100 atoms): 121 to 1,094 s each on 16 vCPUs (Intel Xeon).", "r²SCAN+rVV10 single point of a slab in our DFT code, 3 runs (28 to 100 atoms): 14 to 538 s each on 16 vCPUs (AMD EPYC, Intel Xeon).", "r²SCAN+rVV10 relaxation of a slab in our DFT code (28 atoms): 94 s on 16 vCPUs (Intel Xeon)."]}